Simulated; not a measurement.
{"property": "hyperfine couplings of a paramagnetic defect, as ESR and ENDOR would see them", "host": "rutile SnO₂", "formula": "SnO2", "defect": "Rh on a site of Sn", "symbol": "Rh_Sn", "charge": 1, "spin_S": "1", "method": "Every coupling is calculated by DFT, and not measured, in the plane-wave PAW program VASP 6.6.1 (a patched build), with the tensors as in Szász, Hornos, Marsman and Gali (Phys. Rev. B 88, 075202). Each is under its method's name: the screened hybrid HSE06; DD-PBE0, an unscreened hybrid with a share of 1/ε∞ = 0.243 of exact exchange (with ε∞ from r²SCAN in our DFT code); the meta-GGA r²SCAN; or the GGA PBEsol. With less exact exchange a trapped carrier tends to spread further. The cell has 120 sites, on r²SCAN's lattice from our DFT code, with the Γ point alone, a cutoff of 400 eV and the PAW files O, Rh_sv_GW and Sn_d_GW. The starting structure and the spin came from an earlier search over sites, shapes and spins, in r²SCAN and HSE06 in our DFT code. HSE06 relaxed it at that spin, aiming at forces under 0.05 eV/Å. Each method was then made self-consistent at that one structure and spin, from HSE06's orbitals. The contact term includes VASP's perturbative term for the core's polarisation at O and Rh, which VASP finds with a GGA's potential in every method. It leaves out the frozen core's polarisation at Sn. No zero-field splitting is given, since this method can't give one for spins on heavier atoms or on separate anions. The calculation is scalar-relativistic, with no spin–orbit coupling, and so has no g shift and no orbital term. It has no vibrations either. Nuclear spins, moments and abundances are from EasySpin's table, after Stone (IAEA INDC(NDS)-0658 and 0650).", "lab_check": "For transition-metal guests' own nuclei, the method missed its check against 28 measured couplings: HSE06's median error in a coupling's size was 39%, with 8 within 30%. DD-PBE0's was 39%, r²SCAN's 51% and PBEsol's 48%. Even the 16 d³ and d⁵ ions of V to Fe, which have little orbital moment, were all too small in size in HSE06, by 30 to 57%. The 5 d⁷ and d⁸ ions of Co, Ni and Cu, whose orbital term is left out, were all too large, by 15 to 216%. For nuclei other than transition-metal guests' own, the method passed its check against 73 measured couplings of 45 centres: HSE06's median error in a coupling's size was 7%, with 65 within 30%. DD-PBE0's was 7%, r²SCAN's 10% and PBEsol's 19%. HSE06's median error in 16 measured quadrupole couplings' sizes was 8%, and 58 of 71 centres had the point group of their source's model. Signs weren't checked, and many of the measured values were read from abstracts or from others' tables. Another 8 measured centres have no finished calculation.", "known_error": "In tests in HSE06 on a few centres, the largest coupling of the atom with the most spin changed by up to 7% in a cell twice as large (5 centres, in SiC, AlN, Si₃N₄ and HfO₂), by up to 3% with a higher cutoff and finer grids (9 centres), and by under 1% when relaxed further (10). In the first two of those tests, weaker couplings changed by up to 11% and 6%. All of those were at the Γ point. For five more centres in smaller cells of InGaZnO₄, In₂O₃ and ZnO, three of them at a mean-value point, the higher cutoff and finer grids changed none by over 4%. In narrower gaps the spin reaches further, and the errors are larger: for Se⁺ in Si, in PBEsol, 512 sites on a mesh changed the nearest Si's coupling by about 20%, and a weaker one by over a factor of two. Each PAW file was tested on a few small radicals or free ions, against all-electron X2C in PySCF in the same functional, with the coupling's operator by our own code. Each isotope below has VASP's error in a for the worst test with s-like spin, and for the worst with pure p or d spin, whose a comes from polarisation alone, where there was such a test. Those errors are percentages of the all-electron HSE06 value, and a positive one lies on the side away from zero. With p or d spin, much of r²SCAN's and PBEsol's difference from HSE06 in a is this error in the core's treatment, so b and the atoms' spins compare the functionals more fairly. The field gradients weren't tested in that way. Quadrupole couplings of B, Zn, Ga, Ge and In may be somewhat off. Searching 47 defects again, with three times the random moves, found a state that was over 0.1 eV lower at 5 of their 154 stable charges (3%), all in oxides.", "definitions": "Couplings are for H = S·A·I, with the state's whole spin S, and include the sign of the isotope's magnetic moment. The isotropic part a is the contact term. The axial part b is half of the dipolar principal value of largest size, so an axial tensor has a + 2b along its axis and a − b across it. At g = 2, 28.0 MHz splits a line by 1 mT. Vzz is the electric field gradient's principal value of largest size, and η is |Vxx − Vyy|/|Vzz|. In the methods other than HSE06, b and Vzz are from the principal values whose axes lie nearest to HSE06's. An atom's spin is the net spin, in electrons, of all the space that is nearer to it than to any other atom, so a vacancy's is shared among its neighbours. The parts by angular momentum are those within its PAW sphere, which misses much of a diffuse orbital and can take in some of a neighbour's. Places are in Å from the defect's middle. They and the axes are in the Cartesian frame of the primitive cell below. A small v is a vacancy.", "notes": ["Spin lies in the d shell of Rh. Except in high-spin d⁵ and octahedral d³, the missing orbital term can change its couplings by up to a factor of three, or even their sign."], "structure_in_HSE06": {"in_words": "One Rh lies on a 6-fold site of Sn, with 6 O at 1.94 to 1.96 Å.", "atoms_as_element_x_y_z_spin": ["Rh 0.00 0.00 0.00 1.17", "O -1.37 -1.38 0.00 0.14", "O 1.38 1.38 0.00 0.14", "O 0.89 -0.88 1.51 0.12", "O -0.88 0.88 1.51 0.12", "O 0.88 -0.88 -1.51 0.12", "O -0.88 0.88 -1.51 0.12"]}, "spin_on_all_atoms_by_element": {"HSE06": {"O": 0.84, "Rh": 1.17, "Sn": -0.01}, "DD-PBE0": {"O": 0.85, "Rh": 1.17, "Sn": -0.01}, "r²SCAN": {"O": 0.94, "Rh": 1.07, "Sn": -0.01}, "PBEsol": {"O": 1.03, "Rh": 0.97, "Sn": 0.0}}, "isotopes": {"¹⁰³Rh": {"I": "1/2", "γ/2π_MHz/T": -1.348, "natural_abundance_percent": 100.0, "tests_on_radicals": {"with pure d spin": {"all_electron_a_in_HSE06_MHz": 95.3, "VASP's_error_percent": {"HSE06": 2, "r²SCAN": 7, "PBEsol": 1}}}}, "¹¹⁹Sn": {"I": "1/2", "γ/2π_MHz/T": -15.966, "natural_abundance_percent": 8.59, "tests_on_radicals": {"with s-like spin": {"all_electron_a_in_HSE06_MHz": -4108, "VASP's_error_percent": {"HSE06": -2, "r²SCAN": -3, "PBEsol": 4}}, "with pure p spin": {"all_electron_a_in_HSE06_MHz": -1134, "VASP's_error_percent": {"HSE06": -9, "r²SCAN": -22, "PBEsol": 8}}, "VASP's_error_in_b_in_HSE06_percent": 0}}, "¹⁷O": {"I": "5/2", "γ/2π_MHz/T": -5.774, "Q_barn": -0.0256, "natural_abundance_percent": 0.038, "tests_on_radicals": {"with s-like spin": {"all_electron_a_in_HSE06_MHz": -275, "VASP's_error_percent": {"HSE06": 3, "r²SCAN": 15, "PBEsol": 6}}, "with pure p spin": {"all_electron_a_in_HSE06_MHz": -58.8, "VASP's_error_percent": {"HSE06": 5, "r²SCAN": 69, "PBEsol": 19}}, "VASP's_error_in_b_in_HSE06_percent": 2}}}, "about_the_shells": "No symmetry was imposed on the runs. The approximate point group has those of the crystal's operations that keep the nearby atoms within 0.07 Å (0.2 Å in a flexible network, if its bonds match), and the main spins and their couplings within 15%, in HSE06 or on a mesh if one was run. Spins and tensors are averaged over it, since the supercell and its k-point often have less symmetry than the defect. Where they split like nuclei by more than that, the group found is too low. A shell is the nuclei of one element that lie about as far from the defect's middle and whose principal values match within about 5% of the largest, by symmetry or by chance. Its values are their mean, and its place, neighbours and axis are those of one of them. Only the defect's own atoms, those with the most spin and the most strongly coupled are given, and none that lies nearly as close to the defect's image in the next cell. The values are for one frozen structure, whose spin can be gathered on fewer atoms than ESR finds. A real centre that hops or tunnels between like distortions shows their average, and one on another of the host's sites may differ.", "approximate_point_group": "D2h", "shells": [{"nucleus": "¹⁰³Rh", "count": 1, "role": "the defect's own and the one with the most spin in HSE06", "place_Å": "0.00 0.00 0.00", "neighbours": "6 O at 1.94 to 1.96 Å", "spin_on_each_atom": {"HSE06": 1.167, "DD-PBE0": 1.166, "r²SCAN": 1.07, "PBEsol": 0.975}, "spin_in_its_sphere_in_HSE06": {"s": 0.004, "p": 0.001, "d": 1.163, "f": -0.001}, "isotropic_a_MHz": {"HSE06": 38.7, "DD-PBE0": 39.6, "r²SCAN": 35.1, "PBEsol": 23.8}, "core's_part_of_a_in_HSE06_MHz": 12.9, "axial_b_MHz": {"HSE06": -10.9, "DD-PBE0": -10.8, "r²SCAN": -9.48, "PBEsol": -9.25}, "principal_values_in_HSE06_MHz": [49.7, 49.4, 17.0], "axis_of_b_in_HSE06": "0.71 0.71 0.00"}, {"nucleus": "¹¹⁹Sn", "count": 2, "place_Å": "0.00 0.00 3.20", "from_the_nearest_atom_with_the_most_spin_Å": 3.2, "neighbours": "6 O at 2.05 to 2.10 Å", "spin_on_each_atom": {"HSE06": -0.003, "DD-PBE0": -0.003, "r²SCAN": -0.003, "PBEsol": -0.002}, "spin_in_its_sphere_in_HSE06": {"s": -0.002, "p": -0.002, "d": -0.001}, "isotropic_a_MHz": {"HSE06": 52.2, "DD-PBE0": 51.7, "r²SCAN": 75.7, "PBEsol": 73.0}, "axial_b_MHz": {"HSE06": 0.63, "DD-PBE0": 0.63, "r²SCAN": 0.7, "PBEsol": 0.78}, "principal_values_in_HSE06_MHz": [53.4, 51.8, 51.3], "axis_of_b_in_HSE06": "0.71 -0.71 0.00"}, {"nucleus": "¹⁷O", "count": 4, "place_Å": "0.89 -0.88 1.51", "from_the_nearest_atom_with_the_most_spin_Å": 1.96, "neighbours": "1 Rh at 1.96 Å and 2 Sn at 2.10 to 2.13 Å", "spin_on_each_atom": {"HSE06": 0.122, "DD-PBE0": 0.122, "r²SCAN": 0.13, "PBEsol": 0.14}, "spin_in_its_sphere_in_HSE06": {"s": 0.002, "p": 0.101}, "isotropic_a_MHz": {"HSE06": -6.29, "DD-PBE0": -6.11, "r²SCAN": -8.36, "PBEsol": -3.13}, "core's_part_of_a_in_HSE06_MHz": 8.52, "axial_b_MHz": {"HSE06": -11.3, "DD-PBE0": -11.3, "r²SCAN": -11.3, "PBEsol": -11.2}, "principal_values_in_HSE06_MHz": [-28.8, 5.83, 4.14], "axis_of_b_in_HSE06": "0.71 0.71 0.00", "quadrupole_coupling_eQVzz/h_MHz": {"HSE06": 5.38, "DD-PBE0": 5.36, "r²SCAN": 5.1, "PBEsol": 5.12}, "η_in_HSE06": 0.91}, {"nucleus": "¹¹⁹Sn", "count": 4, "place_Å": "2.37 2.37 -1.61", "from_the_nearest_atom_with_the_most_spin_Å": 3.72, "neighbours": "6 O at 2.05 to 2.14 Å", "spin_on_each_atom": {"HSE06": 0.0, "DD-PBE0": 0.0, "r²SCAN": 0.0, "PBEsol": 0.001}, "spin_in_its_sphere_in_HSE06": {"s": -0.001, "p": -0.001, "d": 0.001}, "isotropic_a_MHz": {"HSE06": 26.2, "DD-PBE0": 25.8, "r²SCAN": 27.7, "PBEsol": 15.8}, "axial_b_MHz": {"HSE06": -0.85, "DD-PBE0": -0.87, "r²SCAN": -0.81, "PBEsol": -0.98}, "principal_values_in_HSE06_MHz": [27.3, 26.9, 24.5], "axis_of_b_in_HSE06": "-0.57 -0.57 0.59"}, {"nucleus": "¹⁷O", "count": 2, "place_Å": "1.38 1.38 0.00", "from_the_nearest_atom_with_the_most_spin_Å": 1.95, "neighbours": "1 Rh at 1.95 Å and 2 Sn at 2.14 Å", "spin_on_each_atom": {"HSE06": 0.142, "DD-PBE0": 0.142, "r²SCAN": 0.153, "PBEsol": 0.159}, "spin_in_its_sphere_in_HSE06": {"s": 0.002, "p": 0.113}, "isotropic_a_MHz": {"HSE06": -5.09, "DD-PBE0": -4.89, "r²SCAN": -8.55, "PBEsol": -2.3}, "core's_part_of_a_in_HSE06_MHz": 9.57, "axial_b_MHz": {"HSE06": -9.06, "DD-PBE0": -9.06, "r²SCAN": -9.14, "PBEsol": -9.32}, "principal_values_in_HSE06_MHz": [-23.2, 7.7, 0.24], "axis_of_b_in_HSE06": "0.71 -0.71 0.00", "quadrupole_coupling_eQVzz/h_MHz": {"HSE06": 5.97, "DD-PBE0": 5.95, "r²SCAN": 5.66, "PBEsol": 5.62}, "η_in_HSE06": 0.9}, {"nucleus": "¹¹⁹Sn", "count": 4, "place_Å": "2.39 -2.39 1.59", "from_the_nearest_atom_with_the_most_spin_Å": 3.73, "neighbours": "6 O at 2.05 to 2.13 Å", "spin_on_each_atom": {"HSE06": -0.001, "DD-PBE0": -0.001, "r²SCAN": -0.001, "PBEsol": -0.001}, "spin_in_its_sphere_in_HSE06": {"s": -0.001, "p": -0.001}, "isotropic_a_MHz": {"HSE06": 13.7, "DD-PBE0": 13.6, "r²SCAN": 19.6, "PBEsol": 18.7}, "axial_b_MHz": {"HSE06": 0.41, "DD-PBE0": 0.4, "r²SCAN": 0.48, "PBEsol": 0.41}, "principal_values_in_HSE06_MHz": [14.5, 13.5, 13.0], "axis_of_b_in_HSE06": "0.69 -0.69 -0.24"}, {"nucleus": "¹¹⁹Sn", "count": 4, "place_Å": "2.38 2.38 -4.81", "from_the_nearest_atom_with_the_most_spin_Å": 5.87, "neighbours": "6 O at 2.06 to 2.08 Å", "spin_on_each_atom": {"HSE06": 0.0, "DD-PBE0": 0.0, "r²SCAN": 0.0, "PBEsol": 0.0}, "isotropic_a_MHz": {"HSE06": 4.52, "DD-PBE0": 4.43, "r²SCAN": 4.82, "PBEsol": 2.78}, "axial_b_MHz": {"HSE06": -0.36, "DD-PBE0": -0.37, "r²SCAN": -0.45, "PBEsol": -0.55}, "principal_values_in_HSE06_MHz": [4.89, 4.88, 3.79], "axis_of_b_in_HSE06": "-0.45 -0.45 0.77"}, {"nucleus": "¹¹⁹Sn", "count": 4, "place_Å": "4.77 0.00 0.00", "from_the_nearest_atom_with_the_most_spin_Å": 4.77, "neighbours": "6 O at 2.06 to 2.07 Å", "spin_on_each_atom": {"HSE06": 0.0, "DD-PBE0": 0.0, "r²SCAN": 0.0, "PBEsol": 0.0}, "isotropic_a_MHz": {"HSE06": 2.31, "DD-PBE0": 2.27, "r²SCAN": 3.21, "PBEsol": 3.56}, "axial_b_MHz": {"HSE06": -0.24, "DD-PBE0": -0.24, "r²SCAN": -0.24, "PBEsol": -0.23}, "principal_values_in_HSE06_MHz": [2.57, 2.54, 1.83], "axis_of_b_in_HSE06": "1.00 -0.01 0.00"}], "agreement_between_methods": {"about": "Each is against HSE06. The overlap is 1 − Σ|s − s′|/Σ(|s| + |s′|) over all atoms, and is 1 where their spins are the same. The counts and the mean are over the shells above that have a principal value of 5 MHz or more in HSE06, and the mean is of the changes' sizes, in the principal value whose axis lies nearest to that of HSE06's largest. DD-PBE0 has nearly HSE06's share of exact exchange in this host, so their agreement is little test.", "DD-PBE0": {"overlap_of_the_atoms'_spins": 1.0, "shells_with_the_same_sign_of_a": "6 of 6", "same_strongest_shell": true, "mean_change_in_the_largest_principal_value_percent": 1}, "r²SCAN": {"overlap_of_the_atoms'_spins": 0.95, "shells_with_the_same_sign_of_a": "6 of 6", "same_strongest_shell": true, "mean_change_in_the_largest_principal_value_percent": 21}, "PBEsol": {"overlap_of_the_atoms'_spins": 0.9, "shells_with_the_same_sign_of_a": "6 of 6", "same_strongest_shell": true, "mean_change_in_the_largest_principal_value_percent": 28}}, "host_crystal": {"space_group": "P4_2/mnm", "primitive_cell_Å": ["0.0000 0.0000 3.2007", "4.7596 0.0000 0.0000", "0.0000 4.7596 0.0000"], "supercell_matrix": [[-2, 2, -1], [2, -1, -2], [-2, -2, 1]], "nearest_image_Å": 12.4}, "run_times": ["a rough start in PBEsol or PBEsol+U, an HSE06 relaxation, and the couplings in HSE06 and then in the three other methods, in VASP (120 atoms): 3,756 s on 16 vCPUs (AMD EPYC)."]}